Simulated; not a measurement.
{"formula": "NbSbO5", "space_group": "C2/c", "property": "spin–orbit splittings at the band edges", "method": {"name": "r²SCAN with spin–orbit coupling", "program": "dft", "known_error": "In our tests on 11 semiconductors with no atom heavier than tellurium, r²SCAN's split-off energies were typically 5% under the measured ones (in Carrier and Wei, arXiv:cond-mat/0403409), while its gaps are usually too narrow, and its spin splittings have had only one test against measurement (Sakano et al., arXiv:1205.3005)."}, "notes": ["The bands, and so the gap, were made self-consistent with spin–orbit coupling, with no atom moved.", "The crystal has an inversion, which with time reversal keeps every level twofold, so no band's spins are split.", "Coordinates of k are in the reciprocal axes of the conventional cell.", "The remaining notes are on the crystal's structure and ground state.", "The gap in r²SCAN is typically 20 to 30% too narrow, by our tests."], "caution": "The crystal's structure or ground state is in some doubt; see the notes after the results.", "values": {"r²SCAN_gap_without_the_coupling_eV": 2.72, "r²SCAN_gap_with_the_coupling_eV": 2.73, "valence_top_at": "Γ", "conduction_bottom_at": "near k = (0, 0.71, 0)", "valence_spin_splitting_meV": 0, "valence_spin_splitting_coefficient_α_eV_Å": 0, "conduction_spin_splitting_meV": 0, "conduction_spin_splitting_coefficient_α_eV_Å": 0}, "structure": {"cell": {"a": 8.438, "b": 6.194, "c": 7.24, "beta": 115.18}, "sites": [["Nb", "4e", 0, 0.4706, 0.25], ["Sb", "4a", 0, 0, 0], ["O", "4e", 0, 0.1238, 0.25], ["O", "8f", 0.0139, 0.3111, 0.9551], ["O", "8f", 0.2472, 0.4673, 0.3657]], "relaxed_in": "r²SCAN", "starting_structure": "a calculated one from the Alexandria database"}, "ground_state": {"method": "r²SCAN", "program": "dft", "energy_above_hull_meV_per_atom": 23, "magnetic_order": "none"}, "notes_on_the_results": {"notes": ["Without the coupling, neither edge is a threefold level that lies clear of the other bands, so no split-off energy is given.", "The remaining notes are on the crystal's structure and ground state.", "The crystal lies 23 meV per atom above another structure of this formula, one from our own calculations in space group P-1."]}, "run_times": {"this_property": ["r²SCAN+SOC single point with band energies (14 atoms, 60 k-points, with a search for the band edges over many further k-points): 13 s on 16 vCPUs (AMD EPYC)."]}}